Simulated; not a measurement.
{"formula": "NiSn2", "space_group": "P-1", "property": "Bader charges", "method": {"name": "r²SCAN, with Bader's analysis of the density", "program": "our DFT code", "known_error": "In our tests on over 100 crystals, our DFT code's and VASP's mean charges of an element differed by 0.01 e in the median, and by about 0.3 e at most, in perchlorates, where our DFT code's match a calculation with all the electrons."}, "notes": ["Sites are numbered by element in the order of the structure's list, and are given only where an element's atoms differ by 0.05 e or more.", "A Bader charge is not an oxidation state: in a salt it's usually smaller, and in an alloy it also counts how the atoms share the space.", "Our own script averages the atoms' charges, and gives any maximum of the density on a bond between two like atoms of a non-metal or metalloid to those atoms.", "Electrons between the atoms, as in an electride, count as an atom's unless the density has a maximum there.", "The values leave out spin–orbit coupling.", "The remaining notes are on the crystal's structure and ground state.", "The crystal's structure is within 0.1 Å of space group C2/m.", "r²SCAN puts grey tin, the reference for Sn, about 0.1 eV per atom too far below white tin, the metal (against the real difference in Mehl et al., arXiv:2010.07168). So a metal's formation energy can be about 0.1 eV too high for each Sn atom, as our fit to measured intermetallics also finds, with a wide scatter. That changes its energy above the hull only where elemental Sn is a competing phase."], "structure": {"cell": {"a": 4.08, "b": 5.018, "c": 6.477, "alpha": 76.27, "beta": 71.83, "gamma": 89.89}, "sites": [["Ni", "2i", 0.2163, 0.3377, 0.0693], ["Sn", "2i", 0.1662, 0.8122, 0.1691], ["Sn", "2i", 0.4202, 0.6969, 0.6541]], "relaxed_in": "r²SCAN", "starting_structure": "a calculated one from the Alexandria database"}, "values": {"mean_charges_e": {"Ni": -0.47, "Sn": 0.23}, "charges_of_unlike_sites_e": {"Sn1": 0.26, "Sn2": 0.21}, "mean_basin_volumes_Å3": {"Ni": 14.1, "Sn": 23.5}}, "ground_state": {"method": "r²SCAN", "program": "our DFT code", "energy_above_hull_meV_per_atom": 89, "magnetic_order": "none"}, "notes_on_the_results": {"notes": ["The remaining notes are on the crystal's structure and ground state.", "Another structure of this formula, one built by analogy with a form of PtSn₂, in space group Fm-3m, lies 78 meV per atom below the crystal."]}, "run_times": {"this_property": ["Our DFT code, r²SCAN single point with Bader charges (6 atoms, 700 k-points): 28 s on 16 vCPUs (Intel Xeon)."]}}